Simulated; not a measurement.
{"formula": "TcHBrCl6", "space_group": "P1", "property": "relaxed structure and formation energy", "method": {"name": "r²SCAN+rVV10", "program": "dft", "known_error": "On molecular and organic crystals with hydrogen in our tests, none with a Hubbard U, it put 14 formation energies 0.1 eV per atom below their measured enthalpies, and made volumes 5% too small, on average. Its competing phases and elements may have used any of our builds. Put on one zero, their energies agreed within 0.13 meV per atom in nine of ten, but about one magnetic run in fifty ended in another state."}, "notes": ["The hull is built from a list of measured and predicted phases of these elements, in the same method. Most of those were relaxed by a learned potential and then loosely by DFT, which in a few left the potential's cell as it was.", "In our tests the cohesive energies of 22 transition metals missed by 0.4 eV per atom on average, and a compound carries its elements' errors in proportion.", "The density takes Tc's mass number as 98.", "A label such as Cl1 counts that element's sites, in the structure's order.", "Our list of phases has no other structure of this formula, so none was compared.", "Technetium has no stable isotope, so this crystal is radioactive.", "Its gap is called direct or indirect in the zone of the magnetic cell, which is twice as large as the crystal's primitive cell and folds its bands.", "Without a U, the gap in r²SCAN+rVV10 of a compound with moments on an open d shell can be several times too narrow.", "r²SCAN+rVV10 can choose the wrong magnetic order, or give one to a crystal that really has none."], "caution": "Some of these results are doubtful; see the notes after them.", "values": {"formation_energy_eV_per_atom": -0.715, "energy_above_hull_meV_per_atom": 32, "cohesive_energy_eV_per_atom": 2.75, "band_gap_eV": 1.56, "gap_is_direct": false, "least_direct_gap_eV": 1.61, "density_g_per_cm3": 2.77, "volume_Å3_per_atom": 26.12, "magnetic_order": "antiferromagnetic", "kind_of_order_is_decided_in_this_method": true, "net_moment_μB_per_formula_unit": 0.0, "dimensions_of_bonding": 1, "is_polar": true, "nearest_neighbours_Å": {"H–Cl": 1.4, "Tc–Cl": 2.26, "Br–Cl": 2.39}, "neighbours": {"Tc": "6 Cl at 2.26 to 2.48 Å [TcCl₆ octahedron, angles 83 to 97°]", "H": "1 Cl at 1.40 Å, facing 1 Cl at 1.81 Å (Cl–H···Cl 179°)", "Br": "2 Cl at 2.39 Å (176° apart)", "Cl1 and Cl2": "1 Tc at 2.26 to 2.27 Å", "Cl3": "1 H at 1.81 Å (bonded to another atom) and 1 Tc at 2.32 Å", "Cl4": "1 H at 1.40 Å and 1 Tc at 2.48 Å", "Cl5 and Cl6": "1 Br at 2.39 Å and 1 Tc at 2.43 to 2.44 Å (Br–Cl–Tc 112°)"}, "lowest_mixture_of_other_formulas": [{"formula": "TcCl4", "space_group": "Pbca", "share_of_atoms": 0.556, "formation_energy_eV_per_atom": -1.039, "structure_is_from": "the Materials Project"}, {"formula": "BrCl", "space_group": "Cmcm", "share_of_atoms": 0.222, "formation_energy_eV_per_atom": -0.132, "structure_is_from": "the Materials Project"}, {"formula": "HCl", "space_group": "Cmc2_1", "share_of_atoms": 0.222, "formation_energy_eV_per_atom": -0.632, "structure_is_from": "the Materials Project"}], "energy_above_that_mixture_meV_per_atom": 32}, "structure": {"cell": {"a": 6.146, "b": 6.155, "c": 7.194, "alpha": 89.15, "beta": 86.91, "gamma": 59.92}, "sites": [["Tc", "1a", 0, 0, 0], ["H", "1a", 0.5011, 0.0166, 0.0292], ["Br", "1a", 0.8277, 0.3262, 0.504], ["Cl", "1a", 0.0105, 0.7125, 0.802], ["Cl", "1a", 0.2544, 0.7221, 0.2095], ["Cl", "1a", 0.3276, 0.015, 0.8346], ["Cl", "1a", 0.6339, 0.0211, 0.1794], ["Cl", "1a", 0.683, 0.338, 0.8213], ["Cl", "1a", 0.957, 0.3472, 0.1878]], "relaxed_in": "r²SCAN+rVV10", "before_relaxation": {"source": "a calculated one from the Alexandria database", "space_group": "P1", "cell": {"a": 6.38, "b": 6.761, "c": 7.682, "alpha": 84.1, "beta": 76.78, "gamma": 62.03}, "sites": [["Tc", "1a", 0, 0, 0], ["H", "1a", 0.4985, 0.0138, 0.0289], ["Br", "1a", 0.8451, 0.2857, 0.5054], ["Cl", "1a", 0.0452, 0.7458, 0.8055], ["Cl", "1a", 0.1829, 0.7528, 0.207], ["Cl", "1a", 0.354, 0.0147, 0.847], ["Cl", "1a", 0.6064, 0.0103, 0.1691], ["Cl", "1a", 0.7499, 0.3129, 0.8276], ["Cl", "1a", 0.9092, 0.319, 0.1836]]}}, "notes_on_the_results": {"notes": ["DFT reaches this structure both by itself and after a learned potential has taken the relaxation's first steps. No distortion of lower symmetry was looked for, except any that an order of spins or orbitals brings, so the crystal may be unstable against one.", "The crystal's relaxation moved far from the starting structure.", "The strongest bonds, judged by their lengths, form chains, and the shortest contact between those is H–Cl at 1.81 Å. Between atoms other than H it is Cl–Cl at 3.21 Å.", "The formation energy is relative to hcp Tc, H₂ molecules, solid Br₂ and Cl₂ molecules."]}, "run_times": {"relaxation_and_ground_state": ["The learned potential PET-MAD, first guess at the structure, which DFT may not use (9 atoms): 22 s on 4 vCPUs (AMD EPYC).", "r²SCAN+rVV10 single point, 20 runs (spin-polarised): from 5 s (18 atoms, 24 k-points, light settings) to 38 s (18 atoms, 60 k-points, light settings) on 16 vCPUs, summing to 5.3 min.", "r²SCAN+rVV10 single point (9 atoms, 48 k-points, light settings): 21 s on 4 vCPUs (Intel Xeon).", "r²SCAN+rVV10 relaxation, 6 runs (spin-polarised): from 14 s (9 atoms, 40 k-points, 2 steps) to 72 s (18 atoms, 90 k-points, 7 steps) on 16 vCPUs (Intel Xeon), summing to 3.0 min.", "r²SCAN+rVV10 single point with band energies, 3 runs (18 atoms, 90 k-points, spin-polarised): from 18 s (bands at 15 k-points) to 94 s (bands at 91 k-points) on 16 vCPUs, summing to 3.3 min.", "Together these used 3.1 vCPU-hours."]}}